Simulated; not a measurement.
{"formula": "K3NpO2F5", "space_group": "I4_1/amd", "property": "lattice thermal conductivity", "of": {"temperature_K": 300}, "method": {"name": "harmonic phonons by finite displacements in r²SCAN", "program": "Our DFT code for the forces and phonopy 4.13 for the interpolation, with our own scripts for the force constants and sums", "known_error": "In our tests of r²SCAN, 11 of 136 crystals with a measured structure had an imaginary mode, and in 7 crystals whose lowest mode was at 20i to 73i cm⁻¹, VASP's lay within 9 cm⁻¹ of it."}, "notes": ["Wavevectors q are in the reciprocal axes of the conventional cell.", "The vibrations are calculated without spin–orbit coupling, which can shift them with such heavy atoms.", "We haven't tested the vibrations of any compound of Np, Pu, Am or Cm against measurement.", "The remaining notes are on the crystal's structure and ground state.", "A partly filled 5f shell has several states in r²SCAN, and a calculation can end in one that is up to 0.1 eV per atom above the lowest, with another gap and another ranking of the magnetic orders.", "The ground state's moments on neptunium are the spins alone, without the orbital moments that spin–orbit coupling brings. The real moments on neptunium, and their order, may be quite different, or they may vanish.", "r²SCAN puts the filled 5f levels of neptunium too high and the empty ones too low, so the real gap may be much wider than r²SCAN's, as it was by 1.5 to 2 eV in our tests of three dioxides.", "With spin–orbit coupling a gap in r²SCAN is usually too narrow, so it needn't be nearer the real one than the gap without.", "r²SCAN can choose the wrong magnetic order, or give one to a crystal that really has none."], "caution": "The crystal's structure or ground state is in some doubt; see the notes after the results.", "values": {"conductivity_W_per_m_K": null}, "structure": {"origin_choice": 2, "cell": {"a": 9.171, "c": 18.069}, "sites": [["K", "4a", 0, 0.75, 0.125], ["K", "4b", 0, 0.25, 0.375], ["K", "16f", 0.2067, 0, 0], ["Np", "8e", 0, 0.25, 0.1475], ["O", "16h", 0, 0.0542, 0.6014], ["F", "8e", 0, 0.25, 0.0196], ["F", "16h", 0, 0.0184, 0.1032], ["F", "16h", 0, 0.1023, 0.2458]], "relaxed_in": "r²SCAN", "starting_structure": "a calculated one from the Materials Project"}, "ground_state": {"method": "r²SCAN", "program": "our DFT code", "energy_above_hull_meV_per_atom": 0, "magnetic_order": "ferromagnetic", "kind_of_order_is_decided_in_this_method": false}, "notes_on_the_results": {"notes": ["No conductivity was calculated, since the Boltzmann equation needs every phonon to be real.", "There are imaginary modes at 3 of the 3 wavevectors that were calculated. The lowest calculated mode is 47i cm⁻¹ at the zone-boundary point q = (0, 0, 1). It has 43% of its kinetic energy on F, 31% on K and 26% on O, and moves the atoms mostly perpendicular to c. So the crystal would distort at 0 K, unless zero-point motion prevents it. Heat can make such a structure stable, which harmonic phonons can't show.", "The remaining notes are on the crystal's structure and ground state.", "The magnetic order is undecided, since the lowest states are too close to rank with confidence.", "The ground state's band edges weren't searched for again with spin–orbit coupling, so its gap with that may be too wide."]}, "run_times": {"this_property": ["Our DFT code, r²SCAN single point, 53 runs (spin-polarised): from 30 s (44 atoms, 32 k-points) to 25 min (88 atoms, 16 k-points) on 16 vCPUs, summing to 9.4 h.", "Our DFT code, PBEsol+U single point, 2 runs (44 atoms, 16 k-points, spin-polarised): 66 s to 1.8 min each on 4 vCPUs (Intel Xeon).", "Our DFT code, PBEsol+U single point (44 atoms, 75 k-points, spin-polarised): 24 s on 16 vCPUs (AMD EPYC).", "Our DFT code, PBEsol+U search for the lowest filling of the orbitals (44 atoms, 9 k-points, spin-polarised, light settings): 3.5 min on 4 vCPUs (Intel Xeon).", "Our DFT code, PBEsol+U relaxation (44 atoms, 16 k-points, spin-polarised, 5 steps): 2.3 min on 16 vCPUs (Intel Xeon).", "Our DFT code, PBEsol+U single point with band energies, 2 runs (44 atoms, 75 k-points, spin-polarised): 1.9 min (bands at 32 k-points) and 2.9 min (bands at 28 k-points) on 16 vCPUs (Intel Xeon).", "Our DFT code, PBEsol+U DFPT permittivity and Born charges with their ground state (44 atoms, 16 k-points, spin-polarised): 13 min on 16 vCPUs (Intel Xeon).", "phonopy, phonon spectrum and thermal properties from given force constants (44 atoms): 10 s on 4 vCPUs (AMD EPYC).", "phonopy, phonon density of states from given force constants (44 atoms): 6 s on 4 vCPUs (AMD EPYC).", "Together these used 157 vCPU-hours."]}}